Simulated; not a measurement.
{"material": "amorphous SiO₂/largely crystalline HfO₂ with an oxide layer of 75% Ti and 25% Te", "family": "dipole layers between amorphous silica and largely crystalline hafnia", "design": {"dopant": "Ti", "codopant": "Te", "share": 25}, "added_cations_1e14_per_cm2": {"Te": 1.81, "Ti": 5.44}, "method": "Learned potentials made this structure. NEP89 quenched the two films, and PET-MAD relaxed them, and then, with every mass set to 25 u, melted the middle of the stack at 5000 K, held it at 3200 K for 4.5 ps, cooled it to 1400 K in 9 ps and then to 100 K, and relaxed it. r²SCAN at 500 eV (PAW, Γ point, dipole correction) then relaxed it for up to 12 steps, towards 0.12 eV/Å. Atoms tagged 0 stayed where the potentials put them, and those tagged 2 moved as one body. The undoped stacks' and crystalline oxides' values were calculated beforehand in the DFT code, with the same PAW files. A threshold shift is the vacuum step of a blank, which is the same stack with a layer of HfO₂, less this stack's.", "check_against_measurements": "This method missed its check: for six elements, differences between mean shifts were 0.32 V off, where 0.25 was allowed and predicting no change gives 0.44. That supports a large change's direction, and not its size. The other quantities are unchecked. No measured shift was compared for Te. Measured with Ti alone, in other stacks: about +0.25 V for 1 nm of its oxide (Maeng et al., Applied Physics Letters 96, 082905, 2010).", "limits": "There is no silicon channel, gate metal or fixed charge, and the layer was put at the interface by hand. The potentials have no explicit long-range electrostatics. PET-MAD's energies favour large dipoles more than r²SCAN's do, so it probably exaggerates differences between layers. The slab's free faces can set its gap. The melt's height is fixed by an assumed volume for each oxide, which the added thickness mostly repeats.", "note": "This is one small glass. Its step scatters from glass to glass by 0.6 to 1.2 V, depending on the layer, so only the mean of many is a prediction. A state's shares are as the DFT code divides it among the atoms, and another division would give other shares.", "zero_of_the_shifts": "The blank only adds HfO₂ to HfO₂, which should shift nothing, yet its vacuum step lies 0.26 ± 0.05 V from that of the stack with no layer, for an unknown cause. So the zero of these shifts is unsure by about that much, and those from the blank were mostly more negative than the measured ones.", "threshold_shift_of_all_cells_V": {"mean": -0.373, "standard_error": 0.063, "cells": 126, "mean_from_the_stack_with_no_layer": -0.104}, "r2SCAN": {"vacuum_step_hafnia_less_silica_eV": -0.547, "slab_gap_eV": 3.237, "highest_filled_state_shares": {"O": 0.95, "Si": 0.0, "Hf": 0.04, "Ti": 0.0, "Te": 0.0}, "lowest_empty_state_shares": {"O": 0.2, "Si": 0.02, "Hf": 0.02, "Ti": 0.76, "Te": 0.0}, "threshold_shift_V": -1.093, "largest_force_left_eV_per_angstrom": 0.063, "dopants": {"Te": {"effective_coordination_number": 3.32, "oxygen_bond_angstrom": 1.912, "share_of_its_oxygens_on_Si": 0.29, "share_of_its_oxygens_on_Hf": 0.29}, "Ti": {"effective_coordination_number": 4.68, "oxygen_bond_angstrom": 1.891, "share_of_its_oxygens_on_Si": 0.15, "share_of_its_oxygens_on_Hf": 0.65}}, "Si_O_Si_bridges": 43, "oxygens_on_one_Si": 9, "O_O_bonds": 0}, "HSE06_on_that_structure": {"vacuum_step_hafnia_less_silica_eV": -0.625, "slab_gap_eV": 4.55}, "structure_from_the_learned_potentials": {"cell_angstrom": [10.5, 10.5, 29.0], "elements": "O O Si O Si O Si O O O O Si O Si O O Si O O O O O O Si O O O O Si O O O Si Si Si O O Si O O Si O Si O O Si Si O O Si O Si Si O Si Si O O O O O O O O O O O Si O O Si Si O O Hf Hf O O O Hf Hf O O O O Hf Hf O Hf O Hf Hf O O O O O O O Hf Hf O O O O O O O O O Hf Hf O O O Hf Hf O O Hf O Hf O O O O Hf O Hf Hf O Hf Hf O O O O O Hf O Hf O O O O O O O O Ti Ti O O Ti O Ti O Te O O O O Te Ti Ti O O O", "tags": "000011001110110101010000001100001000010110110011101011110100011001001010111221221112122122212111212211112111122112121222212221112221122212121221111111111111111111111111", "positions_angstrom": [[2.664, 7.051, 7.415], [5.564, 3.476, 7.887], [6.219, 0.589, 6.916], [2.446, 10.055, 8.826], [1.436, 2.445, 14.093], [5.869, 1.216, 10.409], [6.163, 3.412, 6.386], [1.375, 8.033, 5.382], [8.151, 0.006, 10.188], [6.751, 6.872, 9.996], [6.242, 10.316, 12.666], [8.824, 4.387, 7.204], [0.818, 10.139, 16.166], [4.807, 2.352, 11.454], [7.292, 1.156, 8.029], [1.148, 5.361, 10.693], [5.41, 6.345, 5.893], [4.082, 7.016, 9.787], [6.736, 7.254, 5.583], [0.196, 10.213, 10.085], [0.376, 8.959, 7.634], [8.032, 5.595, 7.884], [9.531, 3.603, 8.444], [0.558, 3.048, 8.466], [3.46, 4.846, 8.465], [6.916, 9.828, 6.182], [5.343, 3.094, 12.714], [7.881, 2.631, 10.4], [0.179, 8.973, 6.035], [4.008, 6.889, 5.198], [3.392, 2.081, 8.487], [5.607, 4.732, 5.569], [0.799, 3.884, 11.311], [7.649, 8.38, 6.374], [3.836, 6.4, 8.342], [9.908, 4.815, 6.064], [5.872, 1.86, 5.92], [9.495, 10.464, 11.114], [5.21, 6.528, 7.491], [1.212, 7.876, 9.938], [8.717, 2.745, 11.826], [7.77, 8.082, 7.984], [5.381, 7.486, 10.626], [9.393, 6.746, 9.775], [9.162, 8.438, 5.736], [3.307, 0.58, 7.864], [7.995, 6.814, 8.957], [7.86, 2.951, 13.168], [9.714, 3.985, 11.644], [0.934, 4.253, 5.958], [1.528, 3.313, 12.647], [4.21, 3.451, 8.75], [7.369, 1.296, 9.645], [4.013, 0.93, 11.726], [1.053, 9.26, 9.088], [5.298, 10.428, 11.413], [0.987, 2.714, 5.336], [4.429, 3.436, 10.352], [1.383, 4.032, 7.487], [1.86, 5.415, 5.325], [4.829, 0.07, 7.612], [1.057, 2.923, 9.999], [9.602, 1.376, 11.894], [2.594, 0.757, 6.409], [7.766, 3.491, 6.405], [6.06, 5.221, 14.348], [0.278, 0.039, 5.529], [2.464, 6.873, 5.795], [5.238, 9.123, 10.512], [0.528, 1.597, 7.718], [0.281, 6.738, 10.635], [1.073, 1.298, 6.188], [7.643, 0.009, 19.873], [6.032, 10.142, 16.527], [8.968, 5.099, 19.576], [2.463, 8.712, 23.381], [0.992, 8.715, 21.987], [7.924, 7.183, 13.223], [8.963, 8.723, 21.78], [2.464, 1.71, 23.38], [8.559, 8.658, 19.722], [4.799, 7.062, 20.023], [7.596, 6.718, 20.058], [1.317, 10.463, 23.801], [10.147, 0.022, 20.061], [2.464, 5.208, 23.378], [10.38, 3.461, 22.265], [5.318, 4.834, 18.955], [7.717, 5.214, 23.365], [3.762, 6.961, 23.75], [5.126, 6.962, 22.275], [3.428, 1.514, 19.562], [3.76, 10.461, 23.756], [2.474, 1.316, 17.73], [10.424, 6.873, 12.217], [2.233, 10.41, 19.869], [8.963, 1.712, 21.783], [10.055, 1.485, 17.839], [0.995, 5.211, 21.982], [5.124, 10.462, 22.277], [6.562, 3.487, 17.823], [5.626, 1.846, 14.983], [4.852, 0.014, 20.144], [2.177, 6.86, 19.911], [3.709, 8.716, 21.795], [1.882, 8.536, 18.168], [7.539, 1.585, 17.853], [4.988, 1.861, 18.167], [7.635, 3.431, 19.574], [6.239, 8.714, 21.981], [5.128, 3.461, 22.274], [9.103, 1.906, 16.068], [10.081, 3.426, 20.146], [6.241, 1.71, 21.988], [5.815, 8.456, 14.706], [10.382, 6.963, 22.263], [3.31, 8.648, 19.665], [9.014, 6.966, 23.733], [6.571, 10.46, 23.799], [7.716, 8.714, 23.366], [8.967, 5.214, 21.78], [3.475, 5.279, 19.632], [1.316, 3.462, 23.801], [9.012, 10.465, 23.743], [3.713, 1.709, 21.794], [9.921, 8.632, 18.255], [0.849, 10.336, 18.252], [5.256, 7.048, 12.153], [7.718, 1.711, 23.371], [10.378, 10.465, 22.268], [3.761, 3.458, 23.75], [6.15, 10.456, 18.493], [8.897, 1.718, 19.577], [6.241, 5.214, 21.98], [6.572, 3.466, 23.796], [1.319, 6.96, 23.796], [10.367, 5.614, 18.159], [9.012, 3.464, 23.736], [3.828, 1.862, 16.268], [3.713, 5.208, 21.794], [6.495, 0.024, 14.664], [0.995, 1.714, 21.986], [6.573, 6.964, 23.794], [10.056, 7.017, 20.207], [3.019, 8.154, 15.53], [2.639, 2.954, 15.096], [1.714, 0.879, 13.83], [4.388, 9.193, 18.056], [7.63, 3.332, 15.933], [6.463, 3.436, 14.272], [1.95, 9.83, 14.865], [2.793, 5.455, 17.663], [3.736, 0.012, 15.466], [6.335, 6.602, 18.734], [6.903, 8.464, 18.477], [6.278, 6.952, 13.677], [8.361, 0.424, 15.033], [3.857, 5.528, 16.128], [0.008, 2.622, 14.865], [7.531, 5.375, 17.929], [9.219, 9.298, 12.185], [4.854, 3.892, 16.462], [9.831, 8.097, 13.521], [4.522, 8.744, 16.226], [0.651, 7.128, 18.695], [3.026, 3.402, 19.894], [1.113, 8.781, 13.568], [5.089, 6.813, 16.881]]}, "structure_after_r2SCAN": {"cell_angstrom": [10.5, 10.5, 29.0], "elements": "O O Si O Si O Si O O O O Si O Si O O Si O O O O O O Si O O O O Si O O O Si Si Si O O Si O O Si O Si O O Si Si O O Si O Si Si O Si Si O O O O O O O O O O O Si O O Si Si O O Hf Hf O O O Hf Hf O O O O Hf Hf O Hf O Hf Hf O O O O O O O Hf Hf O O O O O O O O O Hf Hf O O O Hf Hf O O Hf O Hf O O O O Hf O Hf Hf O Hf Hf O O O O O Hf O Hf O O O O O O O O Ti Ti O O Ti O Ti O Te O O O O Te Ti Ti O O O", "tags": "000011001110110101010000001100001000010110110011101011110100011001001010111221221112122122212111212211112111122112121222212221112221122212121221111111111111111111111111", "positions_angstrom": [[2.664, 7.051, 7.415], [5.564, 3.476, 7.887], [6.219, 0.589, 6.916], [2.446, 10.055, 8.826], [1.604, 2.499, 13.971], [5.893, 1.262, 10.351], [6.163, 3.412, 6.386], [1.375, 8.033, 5.382], [8.168, 0.017, 10.186], [6.761, 6.864, 9.973], [6.325, 10.331, 12.528], [8.824, 4.387, 7.204], [0.976, 10.11, 15.922], [4.827, 2.366, 11.436], [7.292, 1.156, 8.029], [1.193, 5.356, 10.562], [5.41, 6.345, 5.893], [4.085, 7.023, 9.78], [6.736, 7.254, 5.583], [0.2, 10.212, 10.051], [0.376, 8.959, 7.634], [8.032, 5.595, 7.884], [9.531, 3.603, 8.444], [0.558, 3.048, 8.466], [3.46, 4.846, 8.465], [6.916, 9.828, 6.182], [5.38, 3.108, 12.685], [7.944, 2.646, 10.362], [0.179, 8.973, 6.035], [4.008, 6.889, 5.198], [3.392, 2.081, 8.487], [5.607, 4.732, 5.569], [0.879, 3.909, 11.251], [7.649, 8.38, 6.374], [3.836, 6.4, 8.342], [9.908, 4.815, 6.064], [5.872, 1.86, 5.92], [9.522, 10.464, 11.099], [5.21, 6.528, 7.491], [1.246, 7.876, 9.895], [8.798, 2.756, 11.773], [7.77, 8.082, 7.984], [5.4, 7.52, 10.576], [9.414, 6.762, 9.754], [9.162, 8.438, 5.736], [3.307, 0.58, 7.864], [8.01, 6.815, 8.952], [7.92, 2.943, 13.094], [9.803, 3.992, 11.619], [0.934, 4.253, 5.958], [1.69, 3.396, 12.551], [4.21, 3.451, 8.75], [7.407, 1.312, 9.634], [4.052, 0.93, 11.674], [1.062, 9.262, 9.076], [5.333, 10.447, 11.318], [0.987, 2.714, 5.336], [4.427, 3.452, 10.347], [1.383, 4.032, 7.487], [1.86, 5.415, 5.325], [4.829, 0.07, 7.612], [1.092, 2.898, 9.974], [9.671, 1.384, 11.849], [2.594, 0.757, 6.409], [7.766, 3.491, 6.405], [6.18, 5.276, 14.248], [0.278, 0.039, 5.529], [2.464, 6.873, 5.795], [5.272, 9.152, 10.402], [0.528, 1.597, 7.718], [0.326, 6.73, 10.576], [1.073, 1.298, 6.188], [7.838, -0.006, 19.639], [6.199, 10.127, 16.323], [9.163, 5.089, 19.326], [2.669, 8.692, 23.122], [1.198, 8.694, 21.728], [8.089, 7.176, 13.102], [9.169, 8.703, 21.521], [2.671, 1.69, 23.121], [8.769, 8.652, 19.471], [4.986, 7.044, 19.764], [7.788, 6.71, 19.822], [1.523, 10.443, 23.542], [10.336, -0.019, 19.802], [2.67, 5.188, 23.119], [10.586, 3.441, 22.006], [5.512, 4.814, 18.73], [7.923, 5.193, 23.106], [3.968, 6.94, 23.492], [5.333, 6.942, 22.016], [3.614, 1.486, 19.336], [3.967, 10.441, 23.497], [2.652, 1.271, 17.511], [10.541, 6.85, 12.164], [2.418, 10.376, 19.642], [9.17, 1.692, 21.524], [10.249, 1.463, 17.607], [1.202, 5.19, 21.723], [5.331, 10.442, 22.018], [6.738, 3.479, 17.626], [5.811, 1.812, 14.872], [5.048, 0.009, 19.901], [2.357, 6.828, 19.648], [3.915, 8.696, 21.536], [2.073, 8.521, 17.91], [7.728, 1.577, 17.623], [5.166, 1.859, 17.935], [7.828, 3.413, 19.348], [6.445, 8.693, 21.722], [5.334, 3.441, 22.015], [9.262, 1.912, 15.882], [10.275, 3.414, 19.877], [6.447, 1.69, 21.729], [6.007, 8.468, 14.547], [10.588, 6.942, 22.004], [3.482, 8.614, 19.429], [9.22, 6.945, 23.474], [6.777, 10.44, 23.54], [7.922, 8.693, 23.107], [9.173, 5.194, 21.521], [3.662, 5.249, 19.378], [1.523, 3.442, 23.542], [9.218, 10.445, 23.484], [3.919, 1.689, 21.535], [10.103, 8.611, 17.982], [1.045, 10.316, 18.014], [5.308, 7.12, 12.112], [7.925, 1.691, 23.112], [10.585, 10.445, 22.009], [3.967, 3.437, 23.491], [6.343, 10.439, 18.278], [9.097, 1.702, 19.339], [6.447, 5.193, 21.721], [6.778, 3.445, 23.537], [1.525, 6.939, 23.537], [10.549, 5.605, 17.889], [9.218, 3.444, 23.477], [4.004, 1.848, 16.072], [3.919, 5.188, 21.535], [6.7, 0.026, 14.493], [1.201, 1.693, 21.727], [6.779, 6.944, 23.535], [10.248, 7.0, 19.941], [3.188, 8.171, 15.264], [2.811, 3.007, 14.964], [1.898, 0.944, 13.675], [4.567, 9.177, 17.839], [7.802, 3.356, 15.756], [6.554, 3.461, 14.214], [2.121, 9.843, 14.639], [3.006, 5.401, 17.404], [3.904, 0.014, 15.259], [6.529, 6.601, 18.508], [7.109, 8.453, 18.239], [6.44, 6.972, 13.55], [8.566, 0.421, 14.839], [4.051, 5.516, 15.867], [0.164, 2.673, 14.707], [7.718, 5.364, 17.701], [9.284, 9.298, 12.17], [5.072, 3.892, 16.188], [9.982, 8.092, 13.456], [4.68, 8.75, 16.012], [0.836, 7.116, 18.427], [3.215, 3.378, 19.64], [1.234, 8.828, 13.339], [5.242, 6.802, 16.651]]}, "run_times": ["melt and quench of 2 cells with the learned potential PET-MAD, 64 runs (168 atoms): 2,744 to 5,994 s each on 4 vCPUs (AMD EPYC, Intel Xeon).", "r²SCAN relaxation, 128 runs (168 atoms): 97 to 1,153 s each on 16 vCPUs (AMD EPYC, Intel Xeon).", "HSE06 single point, 4 runs (168 atoms): 422 to 689 s each on 16 vCPUs (AMD EPYC, Intel Xeon)."]}